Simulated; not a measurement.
{"formula": "Ta2.25Ru0.75N5", "space_group": "Cmcm", "property": "random alloy", "of": {"alloy": "(Ta1-xRux)3N5", "x": 0.25}, "method": {"name": "r²SCAN on a special quasirandom cell of 64 atoms, at 0 K and without the entropy of mixing; the gap is HSE06's without spin–orbit coupling, from that cell's highest filled level to its lowest empty one", "program": "The DFT code, and icet 4.0 for the arrangement", "known_error": "In our one test on a magnet of a 4d or 5d metal HSE06's gap was about 2 eV wider than the measured one, and in 44 magnetic insulators of 3d metals it missed by 0.7 eV on average."}, "notes": ["The gap is that of one small arrangement, whose outermost levels may lie on a few atoms, so it can differ in a larger cell.", "Without a U, r²SCAN's gap in a compound with moments on an open d shell can be several times too narrow, or missing.", "HSE06 can hold up the moments of an open d shell, and open a false gap in a compound that is really a metal, or make a real gap far too wide.", "Spin–orbit coupling is left out, though it is strong on Ru, and can change or remove the moments, and with them the order and any gap.", "The distances are means over each shared site's 6 nearest atoms.", "Ru is spread evenly over 2 kinds of site, though real atoms may prefer one.", "The formation energy is relative to bcc Ta, hcp Ru and N₂ molecules."], "caution": "Some of these results are doubtful; see the notes after them.", "structure": {"cell": {"a": 3.868, "b": 10.128, "c": 10.272}, "sites": [[{"Ta": 0.75, "Ru": 0.25}, "4c", 0, 0.1965, 0.25], [{"Ta": 0.75, "Ru": 0.25}, "8f", 0, 0.1328, 0.5617], ["N", "4c", 0, 0.7638, 0.25], ["N", "8f", 0, 0.0473, 0.121], ["N", "8f", 0, 0.3102, 0.0734]], "relaxed_in": "r²SCAN", "starting_structure": "one between the relaxed Ta3N5 and Ru3N5, both begun in the structure of Ta3N5, which is a measured one from the Crystallography Open Database"}, "values": {"band_gap_eV": 0.99, "mixing_energy_meV_per_atom": 94.2, "interaction_parameter_eV_per_shared_site": 1.34, "formation_energy_eV_per_atom": -0.723, "net_spin_moment_μB_per_atom": 0.06, "mean_sizes_of_spin_moments_in_atomic_spheres_μB": {"Ru": 0.42}, "density_g_per_cm3": 9.13, "volume_Å3_per_atom": 12.57, "volume_above_vegards_law_percent": 0.4, "mean_nearest_neighbour_distances_Å": {"Ta–N": 2.09, "Ru–N": 2.07}}, "ground_state": {"method": "r²SCAN", "program": "dft", "energy_above_hull_meV_per_atom": 234}, "notes_on_the_results": {"notes": ["Those differ slightly, which adds to the error of any difference between the runs, and can by itself fail a check.", "Among measured and predicted phases the hull is of Ta3N5 (Cmcm), solid N2 (Pa-3) and Ru, and lies 140 meV per atom below the end members in this structure, from which the mixing energy is taken.", "Neither end member was found to have moments, and the cell was started with parallel spins on Ru. Another cell, which was started without spin, gave a mixing energy of 96.6 meV per atom, at x = 0.25. No other start was tried, so a lower state may exist.", "Of its spins, 1 of the 5 on Ru ended against the net moment, and 1 of the 5 on Ru had turned over.", "The structure is the supercell's average, in Ta3N5's symmetry, and the atoms lie up to 0.28 Å from its sites. A learned potential took the relaxation's first steps, and DFT finished it."]}, "run_times": {"this_property": ["r²SCAN single point, 3 runs (16 atoms): from 6 s (30 k-points) to 12 s (180 k-points) on 4 vCPUs (Intel Xeon), summing to 26 s.", "r²SCAN relaxation (16 atoms, 48 k-points, 7 steps): 10 s on 4 vCPUs (AMD EPYC 9R45).", "r²SCAN single point with band energies, 3 runs (16 atoms, 48 k-points): from 4 s (bands at 7 k-points) to 9 s (bands at 82 k-points) on 4 vCPUs, summing to 19 s.", "r²SCAN+SOC single point with band energies (16 atoms, 30 k-points, bands at 13 k-points): 34 s on 4 vCPUs (Intel Xeon Platinum 8488C).", "The learned potential PET-MAD, first guess at the structure, which DFT may not use (16 atoms): 11 s on 4 vCPUs (Intel Xeon).", "r²SCAN single point, 4 runs (16 atoms): from 6 s (180 k-points, light settings) to 10 s (80 k-points, spin-polarised) on 4 vCPUs (AMD EPYC), summing to 31 s.", "r²SCAN single point, 14 runs: from 5 s (16 atoms, 180 k-points, spin-polarised, light settings) to 7.7 min (64 atoms, 120 k-points, spin-polarised) on 16 vCPUs, summing to 13 min.", "r²SCAN relaxation, 5 runs: from 4 s (16 atoms, 80 k-points, 5 steps) to 2.4 min (64 atoms, 60 k-points, 5 steps) on 16 vCPUs, summing to 3.3 min.", "r²SCAN single point with band energies, 4 runs: from 8 s (16 atoms, 288 k-points, bands at 240 k-points) to 15 min (64 atoms, 120 k-points, bands at 145 k-points, spin-polarised) on 16 vCPUs, summing to 25 min.", "The learned potential PET-OMat, relaxations of the shaken end members, with the choice of their supercell (64 atoms): 27 s on 4 vCPUs (AMD EPYC).", "icet and the learned potential PET-OMat, search for a special quasirandom structure, and its relaxation to start DFT from (64 atoms): 42 s on 4 vCPUs (AMD EPYC).", "r²SCAN relaxation, unconverged, 4 runs (64 atoms, 60 k-points, 6 steps): from 2.5 min to 8.1 min (spin-polarised) on 16 vCPUs (AMD EPYC), summing to 20 min.", "r²SCAN relaxation, unconverged (64 atoms, 60 k-points, spin-polarised, 6 steps): 34 min on 16 vCPUs (AMD EPYC).", "r²SCAN relaxation, with its SCF unconverged (64 atoms, 60 k-points, spin-polarised): 21 min on 16 vCPUs (AMD EPYC).", "r²SCAN relaxation (64 atoms, 60 k-points, spin-polarised, 6 steps): 1.7 h on 32 vCPUs (Intel Xeon).", "HSE06 single point with band energies, 2 runs (64 atoms, 8 k-points, bands at 8 k-points, spin-polarised): 3.3 to 3.7 min each on 32 vCPUs (AMD EPYC).", "PBEsol+U single point, 6 runs (64 atoms, 4 k-points, spin-polarised): 25 to 42 s each on 4 vCPUs (AMD EPYC), summing to 3.6 min.", "PBEsol+U search for the lowest filling of the orbitals (64 atoms, 4 k-points, spin-polarised, light settings): 3.3 min on 4 vCPUs (AMD EPYC).", "PBEsol+U single point (64 atoms, 4 k-points, spin-polarised): 2.2 min on 4 vCPUs (AMD EPYC).", "Together these used 89 vCPU-hours.", "Of these, the runs added for a random alloy's supercell (methods run: r²SCAN, a learned potential, HSE06, PBEsol+U) used 89 vCPU-hours.", "A calculation may also rest on runs that weren't added for it.", "Its runs, timed or not, include those on its pure end members."]}}